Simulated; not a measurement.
{"molecule": "Sn(OMe)3", "what": "The cross section and rate for the ionisation of trimethoxotin by electrons, with its polarisability, in the gas", "formula": "C3H9O3Sn", "ligands": {"OMe": "methoxo"}, "about": "Each species is calculated as one molecule in vacuum, in its lowest form found. Molecules are chosen to fill series, and some have never been made.", "series": ["The ions of M(OMe)3, in the gas", "The ions of Sn(OMe)2X, in the gas", "The ions of SnX3, in the gas", "The ions of SnH₃₋ₙ(OMe)ₙ, in the gas", "The ions of SnMe₃₋ₙ(OMe)ₙ, in the gas", "The ions of SnCl₃₋ₙ(OMe)ₙ, in the gas", "The ions of Sn(OMe)ₙ, in the gas"], "method": {"structure": "The lowest form found of the neutral, a doublet, from starts that the learned potential OrbMol-v2 proposed. It was relaxed in ωB97X-D3(BJ), in PySCF.", "cross_section": "The binary-encounter-Bethe (BEB) model of Kim and Rudd (Phys. Rev. A 50, 3954), a formula with no fitted constant, on the binding and kinetic energies of Hartree–Fock orbitals from PySCF 2.15.1. Those are in def2-TZVP. The level with the largest share (94%) of the orbital that ωB97X-D3(BJ)'s ion lacks is moved to ωB97M-V's vertical ionisation energy, as is any that lies above that, and the others keep Hartree–Fock's energies, which are often too deep. The rates depend strongly on those levels, so they're rougher than the peak. It's the total over all the ions that a collision gives, but leaves out excitation followed by autoionisation. Orbitals of like energies are listed together. Atoms beyond Ne have that basis uncontracted, and SBKJC core potentials, after Huo and Kim (Chem. Phys. Lett. 319, 576). Ionisation from those cores is left out.", "on_G₀W₀'s_levels": "The same sum, on ωB97X-D3(BJ)'s orbitals in that basis, with their binding energies from PySCF's G₀W₀ (density-fitted, by analytic continuation), and with no level moved. Each estimates a band of the photoelectron spectrum, without spin–orbit coupling, though beyond about 20 eV a real band often breaks up into satellites. Levels that DFT puts deeper than 40 eV only keep DFT's energies, and are marked so. A level's make-up is Löwdin's, in the free atoms' orbitals. Each spin has levels of its own, which only roughly stand for the ion's multiplets.", "dipole_and_polarisability": "ωB97M-V without its VV10 term, in PySCF, with all electrons in x2c-TZVPPall and diffuse functions. The polarisability is the electronic part alone, from the dipole in small static fields."}, "checks_against_measurements": ["On 13 measured peak cross sections of main-group molecules (etchants, CO2 and halides of Si, Ga, Ge and Sn), BEB on Hartree–Fock's levels is off by a mean of 1.54 Å² (20.6%), and it misses the limits that were set beforehand (20% in values, 50% in their differences, and 85% of those with the right sign). Its mean signed error is -9.8%, and its largest is 3.71 Å². Its differences between related molecules are 38% off, and 10 of the 11 that are clearly not zero have the right sign. On those 13, BEB on G₀W₀'s levels is off by 22.7%, and misses the limits too. On 7 more (alcohols, oxides of nitrogen and C2H2), which are too few to judge, the two are off by 12.5% and 20.6%, or 16.1% and 19.5% with a rough value for SiMe4.", "The rates, and the cross sections away from the peak, aren't checked.", "On 240 measured photoelectron bands up to 20 eV, of 50 small closed-shell molecules with no metal (matched in order), G₀W₀ is off by a mean of 0.24 eV (1.6%) and at most 1.0 eV, which passes the limit of 3% that was set beforehand. On 58 measured first bands of closed shells, many with heavy atoms, G₀W₀ is off by a mean of 0.15 eV (1.3%) and at most 0.5 eV, which passes the limit of 3% that was set beforehand. Radicals' aren't checked.", "On 16 measured polarisabilities (of hydrides, halides, three metallocenes and OsO4), ωB97M-V is off by a mean of 0.31 Å³ (3.6%), which passes the limit of 6% that was set beforehand, as do its trends. It had no case like this one, so this counts as unchecked."], "vertical_ionisation_energy_eV": {"ωB97M-V": 8.55, "PBE0-D3(BJ)": 8.33, "r²SCAN-D4": 8.15, "B2GP-PLYP-D3(BJ)": 8.3, "CCSD(T)": 8.34}, "Hartree–Fock_orbitals_[binding_eV,kinetic_eV,electrons]": [[9.9, 34.6, 1, "moved to the ionisation energy"], [11.5, 50.1, 2], [11.9, 53.3, 4], [12.0, 46.8, 1], [12.4, 49.5, 2], [12.5, 44.2, 1], [13.1, 44.6, 1], [13.6, 39.4, 1], [15.8, 41.3, 2], [15.8, 47.2, 4], [16.5, 33.8, 5], [16.8, 34.9, 3], [17.2, 38.1, 2], [18.3, 36.3, 1], [19.0, 36.0, 1], [24.5, 41.3, 6], [35.5, 69.4, 5], [36.2, 68.2, 1], [306.7, 436.1, 6], [558.9, 794.5, 6]], "BEB_cross_section_Å²": {"10 eV": 0.135, "12 eV": 0.371, "15 eV": 1.65, "20 eV": 4.73, "30 eV": 9.93, "50 eV": 14.6, "70 eV": 15.9, "100 eV": 15.9, "200 eV": 13.0, "500 eV": 7.84, "1000 eV": 4.79}, "its_peak": {"eV": 82, "Å²": 16.1}, "BEB_rate_coefficient_for_Maxwellian_electrons_m³_per_s": {"kT = 2 eV": {"value": 3e-16, "with_the_methods'_highest_and_lowest_ionisation_energies": [3e-16, 3.4e-16]}, "kT = 3 eV": {"value": 2.5e-15, "with_the_methods'_highest_and_lowest_ionisation_energies": [2.5e-15, 2.6e-15]}, "kT = 5 eV": {"value": 1.7e-14, "with_the_methods'_highest_and_lowest_ionisation_energies": [1.7e-14, 1.8e-14]}, "kT = 10 eV": {"value": 9.8e-14, "with_the_methods'_highest_and_lowest_ionisation_energies": [9.8e-14, 1e-13]}}, "on_G₀W₀'s_levels": {"G₀W₀_levels_[binding_eV,kinetic_eV,electrons,make-up]": [[8.8, 41.5, 1, "45% O 2p, 25% Sn 5s"], [10.2, 55.9, 2, "77% O 2p"], [10.5, 55.3, 4, "72% O 2p"], [10.8, 46.7, 1, "60% O 2p"], [11.1, 52.9, 2, "64% O 2p"], [11.2, 45.4, 1, "56% O 2p"], [12.0, 47.4, 1, "49% O 2p"], [12.4, 42.7, 1, "39% O 2p"], [14.6, 45.7, 4, "44% O 2p, 34% C 2p"], [14.7, 39.7, 2, "42% C 2p, 31% O 2p"], [15.3, 32.4, 6, "48% C 2p, 24% H 1s"], [15.6, 36.0, 2, "40% C 2p, 34% O 2p"], [15.7, 38.1, 2, "39% O 2p, 37% C 2p"], [17.0, 36.1, 2, "41% O 2p, 21% C 2p"], [21.9, 43.0, 6, "37% C 2s, 32% H 1s"], [30.0, 69.6, 5, "66% O 2s"], [30.6, 67.5, 1, "65% O 2s"], [280.6, 435.6, 6, "99% C 1s", "DFT's"], [522.6, 793.9, 6, "100% O 1s", "DFT's"]], "BEB_cross_section_Å²": {"10 eV": 0.0921, "12 eV": 0.808, "15 eV": 2.49, "20 eV": 6.47, "30 eV": 12.3, "50 eV": 17.3, "70 eV": 18.6, "100 eV": 18.3, "200 eV": 14.8, "500 eV": 8.82, "1000 eV": 5.38}, "its_peak": {"eV": 78, "Å²": 18.7}, "BEB_rate_coefficient_for_Maxwellian_electrons_m³_per_s": {"kT = 2 eV": 4.4e-16, "kT = 3 eV": 3.6e-15, "kT = 5 eV": 2.4e-14, "kT = 10 eV": 1.2e-13}, "agreement": "Its first level, at 8.79 eV, is 3% above ωB97M-V's vertical ionisation energy. Its peak is 16% above that on Hartree–Fock's levels, and its rate at kT = 3 eV is 46% above theirs."}, "in_ωB97M-V": {"dipole_moment_D": 1.11, "mean_polarisability_Å³": 14.4}, "atoms_in_ωB97X-D3(BJ)_Å": "Sn 0.000 0.000 0.000; C -2.756 -0.479 -0.969; O -1.859 -0.638 0.119; H -3.778 -0.653 -0.595; H -2.712 0.536 -1.402; H -2.560 -1.211 -1.774; C 0.748 2.769 -0.730; O -0.119 1.683 -1.016; H 1.763 2.602 -1.134; H 0.830 2.965 0.353; H 0.335 3.669 -1.216; C -0.065 -0.149 2.955; O 0.448 0.556 1.835; H 0.079 0.481 3.848; H 0.470 -1.101 3.121; H -1.143 -0.367 2.853", "run_times": ["ωB97X-D3(BJ) relaxations of a neutral species, with its vibrations, and its single points in four functionals and with spin–orbit coupling, and its ions at that structure, its Hartree–Fock orbitals and its dipole in small fields, in PySCF (16 atoms): 1,247 s on 8 vCPUs (AMD EPYC).", "ωB97X-D3(BJ) single points of a neutral and its cation, with the neutral's Hartree–Fock orbitals and G0W0 levels, in PySCF (16 atoms): 153 s on 8 vCPUs (Intel Xeon)."]}